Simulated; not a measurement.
{"material": "amorphous SiO₂/largely crystalline HfO₂ with an oxide layer of 50% Gd and 50% Ho", "family": "dipole layers between amorphous silica and largely crystalline hafnia", "design": {"dopant": "Ho", "codopant": "Gd", "share": 50}, "added_cations_1e14_per_cm2": {"Gd": 3.63, "Ho": 3.63}, "method": "Learned potentials made this structure. NEP89 quenched the two films, and PET-MAD relaxed them, and then, with every mass set to 25 u, melted the middle of the stack at 5000 K, held it at 3200 K for 4.5 ps, cooled it to 1400 K in 9 ps and then to 100 K, and relaxed it. r²SCAN in VASP at 420 eV (PAW, Γ point, dipole correction) then relaxed it for up to 12 steps, towards 0.12 eV/Å. Atoms tagged 0 stayed where the potentials put them, and those tagged 2 moved as one body. A threshold shift is the vacuum step of a blank, which is the same stack with a layer of HfO₂, less this stack's. The learned potential is poor for open 4f shells, so it melted Y in place of Gd, and only the DFT relaxation tells the two apart. There Gd is trivalent, with its 4f electrons held in the core, so their levels are left out of the gap. The learned potential is poor for open 4f shells, so it melted Y in place of Ho, and only the DFT relaxation tells the two apart. There Ho is trivalent, with its 4f electrons held in the core, so their levels are left out of the gap. Our DFT code has no PAW file of Eu, Gd or Yb with 4f in the core, so VASP calculated these cells. The undoped ones are our DFT code's.", "check_against_measurements": "This method missed its check: for six elements, differences between mean shifts were 0.32 V off, where 0.25 was allowed and predicting no change gives 0.44. That supports a large change's direction, and not its size. The other quantities are unchecked. Measured with Gd alone, in other stacks: about −0.35 V from a cap of unknown dose, though +0.11 V without the gate's silicon overlayer (Caraveo-Frescas et al., Applied Physics Letters, 2012). No measured shift was compared for Ho.", "limits": "There is no silicon channel, gate metal or fixed charge, and the layer was put at the interface by hand. The potentials have no explicit long-range electrostatics. PET-MAD's energies favour large dipoles more than r²SCAN's do, so it probably exaggerates differences between layers. The slab's free faces can set its gap. The melt's height is fixed by an assumed volume for each oxide, which the added thickness mostly repeats.", "note": "This is one small glass. Its step scatters from glass to glass by 0.6 to 1.2 V, depending on the layer, so only the mean of many is a prediction. A state's shares are of its weight inside VASP's PAW spheres, and another division would give other shares.", "caution": "Some of these results are doubtful; see the notes after them.", "zero_of_the_shifts": "The blank only adds HfO₂ to HfO₂, which should shift nothing, yet its vacuum step lies 0.26 ± 0.05 V from that of the stack with no layer, for an unknown cause. So the zero of these shifts is unsure by about that much, and those from the blank were mostly more negative than the measured ones.", "threshold_shift_of_all_cells_V": {"mean": -0.358, "standard_error": 0.07, "cells": 127, "mean_from_the_stack_with_no_layer": -0.099}, "r2SCAN": {"vacuum_step_hafnia_less_silica_eV": -2.851, "slab_gap_eV": 3.312, "highest_filled_state_shares": {"O": 0.98, "Si": 0.0, "Hf": 0.0, "Gd": 0.02, "Ho": 0.0}, "lowest_empty_state_shares": {"O": 0.14, "Si": 0.0, "Hf": 0.83, "Gd": 0.0, "Ho": 0.02}, "threshold_shift_V": 2.103, "largest_force_left_eV_per_angstrom": 0.171, "dopants": {"Gd": {"effective_coordination_number": 5.27, "oxygen_bond_angstrom": 2.327, "share_of_its_oxygens_on_Si": 0.95, "share_of_its_oxygens_on_Hf": 0.05}, "Ho": {"effective_coordination_number": 4.96, "oxygen_bond_angstrom": 2.246, "share_of_its_oxygens_on_Si": 0.52, "share_of_its_oxygens_on_Hf": 0.57}}, "Si_O_Si_bridges": 38, "oxygens_on_one_Si": 20, "O_O_bonds": 0}, "structure_from_the_learned_potentials": {"cell_angstrom": [10.5, 10.5, 29.0], "elements": "O Si Si O Si Si O O O O O O O O Si Si O Si O O Si O Si O O O O O O O O O Si Si Si Si O Si O O O O O O O O O Si Si Si O O Si O Si Si Si O O Si O Si O O O O O O O O Si O O O O Hf O Hf Hf O O Hf O O Hf O O O O O O O O O Hf O O O O Hf Hf O Hf Hf Hf O O Hf O Hf O O Hf Hf Hf O Hf O Hf Hf O Hf O O O O O O O O O O O O Hf O O Hf O O Hf Hf O O O O Gd O O Gd Ho Gd O O O O O O Ho O O Ho Ho Gd", "tags": "00111101010010011110101010000111100000111001111110000100010111100000100121211221211121122222111212121221122221222221121211111112212111122221121211111111111111111111", "positions_angstrom": [[3.792, 8.636, 7.591], [7.759, 6.128, 5.858], [9.552, 1.095, 9.337], [5.88, 0.215, 10.198], [0.073, 8.717, 8.9], [4.643, 9.78, 10.579], [2.529, 9.743, 5.662], [4.16, 5.168, 9.818], [0.84, 8.974, 7.465], [9.678, 7.373, 8.84], [9.82, 1.981, 7.993], [0.315, 0.647, 5.973], [1.014, 8.685, 10.205], [5.934, 2.507, 5.567], [5.158, 8.145, 8.332], [6.585, 3.053, 11.342], [1.542, 1.956, 15.531], [3.148, 1.285, 9.002], [6.544, 1.833, 12.43], [5.305, 6.587, 7.95], [2.665, 1.088, 14.65], [7.894, 6.068, 7.469], [9.173, 8.979, 13.886], [7.062, 10.428, 5.521], [8.134, 3.506, 11.633], [6.581, 5.103, 5.409], [7.075, 1.338, 7.719], [5.059, 8.904, 5.284], [7.426, 7.683, 5.449], [4.983, 8.355, 9.895], [4.265, 9.314, 12.098], [8.119, 1.294, 10.061], [8.921, 4.959, 11.411], [0.003, 4.905, 5.996], [1.467, 10.311, 6.746], [2.9, 5.617, 5.791], [6.392, 8.9, 7.589], [5.436, 4.038, 5.875], [8.064, 5.994, 12.258], [2.407, 7.702, 12.814], [10.383, 2.172, 13.388], [0.161, 3.307, 5.843], [8.515, 2.015, 5.67], [9.73, 7.491, 14.138], [2.88, 1.816, 13.195], [0.047, 1.414, 10.653], [2.656, 2.497, 9.911], [0.242, 2.8, 14.836], [6.133, 1.397, 9.044], [7.073, 1.446, 6.101], [10.377, 5.223, 7.595], [4.625, 1.343, 8.299], [3.629, 8.592, 5.955], [8.792, 5.097, 9.79], [6.535, 8.962, 5.95], [9.963, 1.967, 6.373], [4.356, 5.309, 8.214], [0.614, 4.336, 14.746], [9.2, 5.596, 5.275], [4.224, 5.134, 11.436], [3.241, 10.497, 10.132], [4.026, 7.826, 12.817], [9.605, 10.019, 8.984], [1.372, 5.433, 5.323], [4.016, 4.548, 5.204], [2.956, 5.472, 7.416], [5.168, 4.098, 7.49], [2.117, 0.875, 7.82], [4.085, 1.402, 15.455], [3.246, 7.139, 5.383], [9.157, 5.873, 8.448], [5.416, 4.069, 11.933], [4.3, 7.446, 23.796], [6.23, 5.244, 18.576], [0.803, 10.26, 23.752], [6.032, 9.886, 19.392], [2.088, 8.242, 17.892], [0.802, 3.64, 22.262], [4.303, 8.892, 22.274], [1.879, 4.743, 17.783], [6.055, 5.055, 21.78], [2.494, 5.072, 19.695], [0.816, 6.273, 19.64], [6.271, 7.951, 18.6], [4.302, 3.639, 22.264], [1.57, 6.935, 15.631], [8.09, 6.507, 19.825], [6.054, 10.305, 21.79], [0.802, 5.006, 23.737], [7.8, 10.259, 23.751], [7.804, 5.007, 23.737], [2.553, 5.054, 21.781], [9.695, 2.476, 16.079], [9.653, 0.934, 18.251], [2.658, 9.668, 19.173], [7.8, 2.202, 23.792], [6.802, 1.551, 15.56], [7.8, 7.446, 23.795], [7.061, 10.462, 17.593], [6.051, 6.302, 23.367], [9.629, 9.845, 19.449], [4.3, 2.2, 23.795], [0.802, 8.894, 22.277], [9.575, 5.108, 19.736], [8.045, 7.145, 17.859], [2.553, 2.525, 21.979], [9.552, 7.779, 21.985], [7.802, 8.893, 22.276], [9.551, 10.306, 21.795], [5.822, 6.598, 19.99], [6.051, 7.779, 21.984], [2.552, 10.306, 21.792], [9.551, 6.3, 23.367], [9.55, 1.058, 23.376], [2.552, 6.301, 23.367], [0.862, 9.227, 20.126], [5.988, 3.324, 19.373], [0.802, 2.202, 23.791], [8.511, 0.811, 16.413], [6.052, 1.054, 23.374], [4.211, 3.76, 20.135], [0.96, 6.556, 17.443], [9.549, 5.684, 17.73], [4.366, 9.074, 20.19], [0.694, 3.666, 19.991], [5.739, 4.596, 14.683], [4.364, 9.966, 17.681], [9.551, 2.527, 21.981], [4.306, 10.258, 23.748], [7.897, 3.675, 20.085], [4.303, 5.005, 23.737], [7.823, 9.355, 20.174], [9.498, 8.471, 17.982], [2.128, 0.94, 18.583], [5.585, 5.223, 16.549], [9.553, 5.054, 21.779], [6.05, 2.526, 21.98], [7.801, 3.641, 22.262], [2.553, 7.78, 21.984], [5.659, 1.359, 19.173], [5.386, 1.145, 17.016], [2.552, 1.056, 23.374], [7.613, 8.881, 13.477], [0.802, 7.446, 23.796], [7.14, 6.537, 16.151], [10.027, 9.796, 12.728], [8.802, 1.14, 12.162], [4.77, 7.841, 14.237], [4.769, 6.585, 12.032], [1.608, 9.659, 11.928], [0.869, 6.15, 13.623], [6.926, 6.858, 13.821], [6.125, 2.83, 9.833], [10.472, 4.804, 11.86], [4.152, 6.405, 16.671], [2.845, 4.738, 12.145], [2.405, 10.016, 14.57], [5.432, 3.187, 17.381], [5.264, 2.65, 13.981], [3.923, 6.43, 19.781], [9.217, 9.998, 15.21], [3.331, 8.293, 15.966], [0.889, 2.45, 17.917], [1.485, 3.026, 11.651]]}, "structure_after_r2SCAN": {"cell_angstrom": [10.5, 10.5, 29.0], "elements": "O Si Si O Si Si O O O O O O O O Si Si O Si O O Si O Si O O O O O O O O O Si Si Si Si O Si O O O O O O O O O Si Si Si O O Si O Si Si Si O O Si O Si O O O O O O O O Si O O O O Hf O Hf Hf O O Hf O O Hf O O O O O O O O O Hf O O O O Hf Hf O Hf Hf Hf O O Hf O Hf O O Hf Hf Hf O Hf O Hf Hf O Hf O O O O O O O O O O O O Hf O O Hf O O Hf Hf O O O O Gd O O Gd Ho Gd O O O O O O Ho O O Ho Ho Gd", "tags": "00111101010010011110101010000111100000111001111110000100010111100000100121211221211121122222111212121221122221222221121211111112212111122221121211111111111111111111", "positions_angstrom": [[3.792, 8.636, 7.591], [7.759, 6.128, 5.858], [9.514, 1.063, 9.303], [5.859, 0.265, 10.23], [0.055, 8.719, 8.886], [4.608, 9.823, 10.554], [2.529, 9.743, 5.662], [4.098, 5.217, 9.807], [0.84, 8.974, 7.465], [9.686, 7.353, 8.881], [9.82, 1.981, 7.993], [0.315, 0.647, 5.973], [0.999, 8.738, 10.184], [5.934, 2.507, 5.567], [5.158, 8.145, 8.332], [6.534, 3.143, 11.283], [1.268, 2.102, 15.373], [3.142, 1.334, 8.97], [6.419, 1.922, 12.367], [5.305, 6.587, 7.95], [2.38, 1.184, 14.526], [7.894, 6.068, 7.469], [9.008, 9.109, 13.821], [7.062, 10.428, 5.521], [8.066, 3.58, 11.628], [6.581, 5.103, 5.409], [7.075, 1.338, 7.719], [5.059, 8.904, 5.284], [7.426, 7.683, 5.449], [4.985, 8.4, 9.891], [4.144, 9.359, 12.052], [8.068, 1.325, 10.002], [8.832, 5.026, 11.347], [0.003, 4.905, 5.996], [1.467, 10.311, 6.746], [2.9, 5.617, 5.791], [6.392, 8.9, 7.589], [5.436, 4.038, 5.875], [7.977, 6.13, 12.107], [2.254, 7.781, 12.818], [10.071, 2.309, 13.285], [0.161, 3.307, 5.843], [8.515, 2.015, 5.67], [9.314, 7.569, 14.187], [2.447, 1.682, 12.969], [0.001, 1.314, 10.635], [2.617, 2.576, 9.824], [-0.022, 2.982, 14.681], [6.142, 1.418, 9.041], [7.073, 1.446, 6.101], [10.377, 5.223, 7.595], [4.625, 1.343, 8.299], [3.629, 8.592, 5.955], [8.733, 5.043, 9.731], [6.535, 8.962, 5.95], [9.963, 1.967, 6.373], [4.356, 5.309, 8.214], [0.406, 4.507, 14.587], [9.2, 5.596, 5.275], [4.152, 5.187, 11.414], [3.228, 10.57, 10.102], [3.867, 7.89, 12.786], [9.534, 9.991, 8.94], [1.372, 5.433, 5.323], [4.016, 4.548, 5.204], [2.956, 5.472, 7.416], [5.168, 4.098, 7.49], [2.117, 0.875, 7.82], [3.819, 1.629, 15.226], [3.246, 7.139, 5.383], [9.157, 5.873, 8.448], [5.39, 4.174, 11.863], [3.997, 7.583, 23.484], [5.929, 5.366, 18.346], [0.5, 10.398, 23.439], [5.735, 10.022, 19.099], [1.826, 8.389, 17.714], [0.499, 3.778, 21.949], [4.0, 9.029, 21.962], [1.529, 4.936, 17.534], [5.751, 5.193, 21.467], [2.203, 5.232, 19.398], [0.498, 6.402, 19.412], [5.978, 8.088, 18.337], [3.998, 3.777, 21.951], [1.268, 7.136, 15.47], [7.791, 6.634, 19.562], [5.751, 10.443, 21.477], [0.498, 5.143, 23.424], [7.497, 10.397, 23.438], [7.501, 5.144, 23.424], [2.249, 5.192, 21.468], [9.422, 2.692, 15.933], [9.373, 1.091, 18.032], [2.37, 9.843, 18.944], [7.496, 2.339, 23.48], [6.547, 1.742, 15.358], [7.496, 7.584, 23.482], [6.806, 10.609, 17.345], [5.748, 6.439, 23.054], [9.339, 9.99, 19.186], [3.997, 2.337, 23.482], [0.499, 9.031, 21.964], [9.265, 5.232, 19.441], [7.774, 7.316, 17.627], [2.25, 2.663, 21.666], [9.249, 7.916, 21.672], [7.499, 9.03, 21.962], [9.248, 10.443, 21.482], [5.524, 6.735, 19.712], [5.748, 7.916, 21.671], [2.248, 10.444, 21.479], [9.248, 6.438, 23.054], [9.247, 1.196, 23.063], [2.248, 6.439, 23.054], [0.563, 9.389, 19.859], [5.68, 3.457, 19.116], [0.499, 2.34, 23.478], [8.237, 1.026, 16.224], [5.748, 1.192, 23.06], [3.888, 3.889, 19.842], [0.606, 6.787, 17.252], [9.225, 5.843, 17.482], [4.074, 9.227, 19.91], [0.394, 3.796, 19.726], [5.519, 4.723, 14.506], [4.102, 10.128, 17.457], [9.248, 2.664, 21.668], [4.003, 10.395, 23.436], [7.603, 3.809, 19.799], [4.0, 5.143, 23.424], [7.534, 9.476, 19.873], [9.3, 8.571, 17.75], [1.842, 1.105, 18.346], [5.313, 5.372, 16.331], [9.25, 5.192, 21.466], [5.747, 2.664, 21.667], [7.497, 3.778, 21.949], [2.249, 7.918, 21.672], [5.398, 1.499, 18.897], [5.115, 1.301, 16.768], [2.249, 1.194, 23.061], [7.507, 9.169, 13.198], [0.499, 7.584, 23.483], [6.851, 6.697, 15.974], [10.03, 9.789, 12.75], [8.601, 1.043, 12.127], [4.628, 7.972, 14.2], [4.634, 6.657, 12.014], [1.569, 9.899, 11.838], [0.583, 6.344, 13.521], [6.835, 7.057, 13.656], [6.1, 2.884, 9.778], [10.386, 4.964, 11.794], [3.833, 6.479, 16.508], [2.826, 4.692, 12.154], [2.186, 10.106, 14.61], [5.155, 3.328, 17.144], [5.108, 2.811, 13.818], [3.628, 6.576, 19.567], [8.972, 10.176, 15.099], [3.074, 8.393, 15.812], [0.598, 2.604, 17.695], [1.338, 3.111, 11.507]]}, "notes_on_the_results": {"known_limit": "Where our DFT code holds a lanthanide's 4f shell in the core, it uses pslibrary's PAW files with an added f projector. That projector was set by agreement with VASP, so a repeat in VASP isn't wholly independent. "}, "run_times": ["melt and quench of 2 cells with the learned potential PET-MAD, 64 runs (164 atoms): 2,110 to 5,670 s each on 4 vCPUs (AMD EPYC, Intel Xeon).", "r²SCAN relaxation in VASP, 128 runs (164 atoms): 1,532 to 10,243 s each on 16 vCPUs (AMD EPYC, Intel Xeon).", "HSE06 single point in VASP, 4 runs (164 atoms): 1,679 to 2,540 s each on 16 vCPUs (AMD EPYC, Intel Xeon)."]}